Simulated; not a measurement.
{"formula": "Hf3Cu2Ga4", "space_group": "C2/m", "property": "plasma frequency and Fermi velocity", "method": {"name": "r²SCAN", "program": "The DFT code and BoltzTraP2 26.3.1", "known_error": "In our tests on 28 metals, its plasma frequencies missed the measured ones by 13% in the median and were mostly too high, most of all in the magnets Fe and FeSn, at 1.7 and 2.6 times the measured."}, "notes": ["BoltzTraP2 interpolated the bands from 1101 irreducible k-points. The sums over the Fermi surface are at 300 K, without spin–orbit coupling. The plasma frequency is Drude's, unscreened. All electrons are taken to have one mean free path λ, which isn't calculated. Correlations that make electrons heavier are left out."], "values": {"plasma_frequency_eV": 3.75, "rms_fermi_velocity_1e5_m_per_s": 4.86, "resistivity_times_mean_free_path_1e-16_ohm_m2": 17.9, "lowest_plasma_frequency_eV": 3.01, "highest_plasma_frequency_eV": 4.64, "resistivity_times_mean_free_path_along_best_axis_1e-16_ohm_m2": 13.1, "resistivity_times_mean_free_path_along_worst_axis_1e-16_ohm_m2": 24.4}, "structure": {"cell": {"a": 9.673, "b": 4.205, "c": 7.933, "beta": 114.88}, "sites": [["Hf", "2a", 0, 0, 0], ["Hf", "4i", 0.343, 0, 0.3265], ["Cu", "4i", 0.3667, 0, 0.6984], ["Ga", "4i", 0.072, 0, 0.397], ["Ga", "4i", 0.2855, 0, 0.9423]], "relaxed_in": "r²SCAN", "starting_structure": "a calculated one from the Alexandria database"}, "ground_state": {"method": "r²SCAN", "program": "dft", "energy_above_hull_meV_per_atom": 13, "magnetic_order": "none"}, "notes_on_the_results": {"notes": ["The plasma frequency is 4.64 eV along [101], 3.41 at 13° from [10−1] and 3.01 along b, with a root mean square of 3.75. On their own k-mesh, these sums have 0.37 states per eV and atom at the Fermi level.", "The resistivity times λ is 13.1 × 10⁻¹⁶ Ω m² at 2° from [101], 19.8 at 14° from [10−1] and 24.4 along b, with a harmonic mean of 17.9."]}, "run_times": {"this_property": ["r²SCAN single point with band energies, 5 runs (9 atoms, 288 k-points): from 16 s (bands at 164 k-points) to 25 s (bands at 1,101 k-points) on 16 vCPUs (Intel Xeon), summing to 1.7 min.", "BoltzTraP2, band interpolation and Boltzmann transport, 3 runs (9 atoms, 5 bands): from 3 s (164 irreducible k-points) to 6 s (1,101 irreducible k-points) on 4 vCPUs (AMD EPYC), summing to 12 s.", "Together these used 28 vCPU-minutes."]}}